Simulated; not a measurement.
{"what": "the Si 2p and O 1s XPS lines at a defect", "defect": "Si in place of Hf", "place": "3.4 Å from the electrode's outer plane at interface 1, in the monoclinic HfO₂", "stack": "monoclinic HfO₂(010) between TiN(001) electrodes with 7.5 more O per nm²", "series": ["XPS lines: Impurities in place of the oxide's cation at interface 1, in a stack of monoclinic HfO₂(010) between TiN(001) electrodes with 7.5 more O per nm², by the element", "XPS lines: Si in place of the oxide's cation at the interface, for monoclinic HfO₂ between electrodes, by the electrode"], "model": "The clean cell has 304 atoms and an area of 107 Å², with sides of 10.6 and 10.7 Å. It repeats the electrode and the oxide with no vacuum, so it's a shorted capacitor with two interfaces, whose outer planes of metal are 21.9 Å apart. The electrode is 5 atomic planes of rock-salt TiN(001). It's strained by +2.5% and −3.0% in the plane, to fit the oxide, which has r²SCAN's lattice. The oxide has 8 O atoms beyond its formula for each interface. From interface 1 to 2, its planes of 8 cations have 16, 16, 16, 16, 16, 16, 16 and 16 O atoms before, between and after them. The learned potential PET-MAD annealed its faces from 2200 K, with springs that kept the electrode whole and the layers from mixing. r²SCAN took the lowest of 3 such stacks, tried 14 local disturbances on it (none of the last round lowered it by over 0.06 eV), and relaxed its atoms and period. It is one model, and a real interface has many structures.", "method": "XPS binding energies by ΔSCF in VASP 6.6.1, with plane waves to 420 eV and PAW potentials, in the meta-GGA r²SCAN, the meta-GGA LAK and the GGA PBEsol, each self-consistent. A binding energy is the total energy with one core electron taken from one atom, less the ground state's, with the atoms held. The valence electrons relax about the hole. The hole is spherical and has no spin, and the other core electrons are frozen, so there are no multiplets, spin–orbit splittings, satellites or widths. The structures were relaxed beforehand in our DFT code's r²SCAN. The runs have the one k-point (¼, ¼, 0), 0.2 eV of Gaussian smearing and no spin. The electron goes to the Fermi level, so the cell stays neutral. The hole's periodic images are removed by this study's own model of a Gaussian charge between grounded plates, with the oxide's calculated optical permittivity. The metal's electrons screen the hole, partly on its own atom, whose gain is counted in the bands within about 1 eV of the Fermi level. Holes are made only in the metal and within about 5.5 Å of it, since in so small a cell a further one and its images can pull the oxide's conduction band down to the Fermi level. The defect has the lowest form that a search found near its site, from starts that were built by rule or proposed by learned potentials. It's named as it was built, and its bonds show what it became. Only a few of the added and near atoms have a hole. Most near ones were picked for a bond to an added atom or for the largest change of their potential in our DFT code, so they aren't typical. The Fermi level sets its charge. Its own images are removed by that model too, with the static permittivity and a charge that is fitted to the far atoms' levels. The PAW files are Hf_sv_GW, N, O, Si_GW and Ti_sv. Where mixing didn't settle, a run went on by direct minimisation, and any error from FEXCP is that first try's.", "known_errors": "Against measurements, this study's HSE06 values (r²SCAN's at metals) were off on average by 0.32 eV (28.4%) in 55 shifts of atoms at interfaces or defects (with the right sign in 50 of the 51 of 0.3 eV or more), 0.33 eV (12.1%) in 16 shifts between layers (with the right sign in 16 of the 16 of 0.3 eV or more) and 0.42 eV (42% of a typical shift of 1 eV) in 38 lines counted from another element's or from a metal's Fermi level. Our marks are 25% with nine right signs in ten for each of the first two groups, and 0.5 eV for the third. By those, the first misses. Without GeO₂'s values, whose miss led us to change Ge's PAW file, the first group was 0.29 eV (26.6%) off, and the first misses. 49 more measured values have no calculated one. A measured peak's assignment to a bonding is itself often inferred, and some were measured on another shell, as Ga's and Ge's 3d. Of the shifts in the first two groups, Si's 36 were 0.20 eV (10.8%) off; O's 12 were 0.50 eV (32.1%) off. As a test of the frozen core, HSE06's shifts between gas molecules were set against all-electron ΔSCF in PySCF: Si 2p was, on average over 5 shifts, 0.26 eV (12%) too large; O 1s was, on average over 15 shifts, 0.02 eV (1%) off. The oxide's binding energies include this model's interface dipole, and are probably too high: against 18 measurements, such stacks' barriers for electrons in our DFT code's HSE06 were 0.8 eV off on average (25%) with oxidised interfaces and 1.3 eV (42%) with stoichiometric ones, mostly too low. In r²SCAN, in two stacks on Ru, a 4 × 4 mesh of k-points lowered the metal's line by 0.12 to 0.13 eV, which can be most of a metal atom's shift, and six of the oxide's by up to 0.06 eV (6% of a shift of 1 eV). In four stacks, twice the area moved eight of the oxide's lines by −0.07 to +0.12 eV. It raised most those whose hole draws part of an electron into the oxide, as happens where the barrier is low. ", "conventions": "A shift is positive where the binding energy is higher, and counts from a layer's mean line in the clean stack: O 1s from that of the monoclinic HfO₂(010). A mean line is that of the layer's regular inner atoms, with their mean initial state and the mean screening of up to three of them. In the oxide they are those 3 to 5.5 Å from the metal, which screens them more than it would a thick film, and so unevenly that this zero is uncertain by a few tenths of an eV. A shift's initial-state part is that of the core's Kohn–Sham level in the ground state, and its final-state part is the rest, which comes from how the hole is screened. Each binding energy is calculated as a difference from the same line in a gas, and put on an absolute scale by the measured Si 2p at 107.3 eV in SiH₄ (as given in Ozaki, arXiv:1607.05544, 2016) and O 1s at 539.9 eV in H₂O (as given in Huang, J. Chem. Theory Comput., 20, 7990, 2024). A shift uses no measured value. Bader charges are our DFT code's, in r²SCAN, without the hole. Atoms keep their numbers in the clean stack. A depth counts from the plane that divides two layers, which an interface's own atoms can lie on either side of. Added atoms follow the last. A change is an atom's binding energy with the defect, less its own in the clean stack. Places in Å count from the defect's centre, with z across the layers.", "mean_lines_of_the_clean_stack": [{"line": "O 1s", "layer": "monoclinic HfO₂(010)", "inner_atoms": 32, "of_which_a_hole_counts_in_the_mean": 3, "shift_eV": "the zero", "O 1s binding energy from the Fermi level, eV": {"r²SCAN": 530.64, "LAK": 530.63, "PBEsol": 530.7}, "standard_deviation_of_their_initial_state_shifts_in_PBEsol_eV": 0.21, "part of the line that is screening by the other layers, in the continuum model, eV": -0.27}], "the_same_atoms_in_the_clean_stack": [{"atom": "O124", "place": "2.1 Å into the monoclinic HfO₂(010) from the electrode's outer plane at interface 1", "bonds_angstrom": {"Ti112": 2.046, "Ti119": 2.137, "Hf130": 2.168, "Hf135": 2.178}, "bader_charge": -1.26, "O 1s shift, eV": {"r²SCAN": -0.88, "LAK": -0.92, "PBEsol": -0.79}, "parts_of_PBEsol's_shift_eV": {"initial_state": -0.18, "final_state": -0.61}, "O 1s binding energy from the Fermi level, eV": {"r²SCAN": 529.76, "LAK": 529.71, "PBEsol": 529.91}, "its_gain_of_electrons_with_the_hole_in_r²SCAN": 0.0}, {"atom": "O146", "place": "4.6 Å into the monoclinic HfO₂(010) from the electrode's outer plane at interface 1", "bonds_angstrom": {"Hf136": 2.07, "Hf158": 2.076, "Hf156": 2.113}, "bond_angles_degrees": [103, 109, 113], "bader_charge": -1.34, "O 1s shift, eV": {"r²SCAN": -0.13, "LAK": -0.13, "PBEsol": -0.12}, "parts_of_PBEsol's_shift_eV": {"initial_state": -0.15, "final_state": 0.03}, "O 1s binding energy from the Fermi level, eV": {"r²SCAN": 530.51, "LAK": 530.5, "PBEsol": 530.57}, "its_gain_of_electrons_with_the_hole_in_r²SCAN": 0.0}], "with_the_defect": [{"place": "3.4 Å into the monoclinic HfO₂(010) from the electrode's outer plane at interface 1", "new_bonds_angstrom": {"N99–Ti103": 2.45, "N100–Ti103": 2.25, "O126–Si305": 1.71, "O138–Si305": 1.72, "O142–Si305": 1.78, "O146–Si305": 1.73, "O293–Si305": 1.74}, "broken_bonds_angstrom": {"N100–Ti112": 2.8}, "atoms_with_a_hole": [{"atom": "Si305", "which": "added", "place": "3.4 Å into the monoclinic HfO₂(010) from the electrode's outer plane at interface 1", "bonds_angstrom": {"O126": 1.712, "O138": 1.723, "O146": 1.728, "O293": 1.735, "O142": 1.78}, "bader_charge": 3.31, "Si 2p binding energy from the Fermi level, eV": {"r²SCAN": 102.95, "LAK": 103.1, "PBEsol": 102.65}, "its_gain_of_electrons_with_the_hole_in_r²SCAN": 0.01}, {"atom": "O124", "which": "3.1 Å from the defect's centre", "place": "2.0 Å into the monoclinic HfO₂(010) from the electrode's outer plane at interface 1", "bonds_angstrom": {"Ti112": 1.757, "Hf135": 2.09, "Ti119": 2.133}, "bond_angles_degrees": [95, 97, 163], "bader_charge": -1.11, "O 1s shift, eV": {"r²SCAN": -0.81, "LAK": -0.85, "PBEsol": -0.72}, "parts_of_PBEsol's_shift_eV": {"initial_state": 0.07, "final_state": -0.79}, "O 1s binding energy from the Fermi level, eV": {"r²SCAN": 529.83, "LAK": 529.78, "PBEsol": 529.98}, "its_gain_of_electrons_with_the_hole_in_r²SCAN": 0.0, "change_eV": {"r²SCAN": 0.08, "LAK": 0.08, "PBEsol": 0.07}, "parts_of_PBEsol's_change_eV": {"initial_state": 0.25, "final_state": -0.18}}, {"atom": "O146", "which": "bonded to the added Si", "place": "4.4 Å into the monoclinic HfO₂(010) from the electrode's outer plane at interface 1", "bonds_angstrom": {"Si305": 1.728, "Hf158": 2.261, "Hf136": 2.268, "Hf156": 2.275}, "bader_charge": -1.53, "O 1s shift, eV": {"r²SCAN": 1.1, "LAK": 1.12, "PBEsol": 1.03}, "parts_of_PBEsol's_shift_eV": {"initial_state": 0.71, "final_state": 0.32}, "O 1s binding energy from the Fermi level, eV": {"r²SCAN": 531.74, "LAK": 531.75, "PBEsol": 531.72}, "its_gain_of_electrons_with_the_hole_in_r²SCAN": 0.0, "change_eV": {"r²SCAN": 1.23, "LAK": 1.25, "PBEsol": 1.15}, "parts_of_PBEsol's_change_eV": {"initial_state": 0.86, "final_state": 0.29}}], "near_atoms_angstrom": {"Si305": [0.0, 0.0, 0.0], "O126": [0.84, 0.91, -1.18], "O138": [0.02, 1.49, 0.86], "O146": [1.19, -0.83, 0.93], "O293": [-0.36, -1.08, -1.31], "O142": [-1.27, -0.76, 0.99], "O296": [2.11, -1.24, -1.69], "Ti118": [0.96, -0.12, -2.86], "O124": [-2.68, -0.55, -1.39], "Hf134": [1.63, 2.62, -0.26], "Hf156": [-0.12, -2.3, 2.08], "O292": [-1.98, 2.0, -1.58], "O150": [2.8, 1.52, 1.11], "O149": [-2.64, 1.73, 1.36], "Hf135": [-2.77, -2.04, 0.07], "Hf136": [2.54, -2.36, -0.07], "Ti119": [-1.5, -1.64, -2.8]}, "PBEsol's initial-state changes of the near atoms' lines, with no hole, eV": {"O126 1s": 0.18, "O138 1s": 0.26, "O146 1s": 0.86, "O293 1s": 0.21, "O142 1s": 0.32, "O296 1s": 0.02, "Ti118 2p": 0.05, "O124 1s": 0.25, "Hf134 4f": 0.08, "Hf156 4f": 0.26, "O292 1s": -0.29, "O150 1s": 0.09, "O149 1s": -0.36, "Hf135 4f": 0.0, "Hf136 4f": 0.07, "Ti119 2p": 0.2}}], "agreement_of_the_functionals_on_the_changes": {"margin": 0.1, "all methods": {"on_each_atom's_sign": {"agree": 1, "disagree": 0, "too_close_to_tell": 1}, "on_each_pair's_order": {"agree": 1, "disagree": 0}}, "LAK against r²SCAN": {"on_each_atom's_sign": {"agree": 1, "disagree": 0, "too_close_to_tell": 1}, "on_each_pair's_order": {"agree": 1, "disagree": 0}, "mean_difference": 0.01, "mean_absolute_difference_as_percent_of_the_mean_size": 1.5, "mean_absolute_difference_in_changes_between_atoms_as_percent_of_their_mean_size": 1.7}, "PBEsol against r²SCAN": {"on_each_atom's_sign": {"agree": 1, "disagree": 0, "too_close_to_tell": 1}, "on_each_pair's_order": {"agree": 1, "disagree": 0}, "mean_difference": -0.045, "mean_absolute_difference_as_percent_of_the_mean_size": 6.9, "mean_absolute_difference_in_changes_between_atoms_as_percent_of_their_mean_size": 6.1}}, "median minutes for one hole on 32 CPUs, with each functional starting from the last one's orbitals": {"PBEsol": 11.9, "r²SCAN": 8.8, "LAK": 9.2}, "run_times": ["single points of the ground state in VASP, in PBEsol, then r²SCAN, then LAK, 2 runs (304 atoms): 2,235 to 3,505 s each on 32 vCPUs (AMD EPYC).", "single points with a core hole in VASP, in PBEsol, then r²SCAN, then LAK, 8 runs (304 atoms): 1,310 to 2,855 s each on 32 vCPUs (AMD EPYC, Intel Xeon)."]}